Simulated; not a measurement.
{"material": "4 layers of GaS, stacked as AbbA BaaB AccA CaaC", "series": ["4 layers of GaS: the stacking changes"], "method": "Plane-wave PAW DFT in VASP, with static nuclei and a dipole correction, for a free-standing stack. It's relaxed in r²SCAN+rVV10 at 480 eV and 12×12 k-points, and again in each of rev-vdW-DF2, optB86b-vdW and LDA, on that method's own lattice. The lattice is the lone layer's. HSE06-D3(BJ) gives single points on the r²SCAN+rVV10 structures, at 350 eV and 6×6 k-points. Levels are generalised Kohn–Sham ones, on the mesh and the lines of symmetry, or for HSE06 on its mesh and at the main method's edges and valleys. Spin–orbit coupling is left out unless it's named, and starts with spin were tried in r²SCAN+rVV10. Each layer's type of structure is assumed, and it may never have been made in that form. The stacking is chosen, and keeps its threefold symmetry. It needn't be the lowest. The FFT grids are set by hand, so that compared runs share them, and VASP warns wherever one is under its accurate size.", "definitions": "A stacking's letters are its planes' sites from the bottom, with capitals for the anions and a space between layers. Two layers are parallel if the sites run the same way from the first plane of each to its second. The binding energy is against the layers alone on the same lattice, per area of one interface, and a spacing is between the facing planes of atoms. The potential's step is the electrostatic potential in the vacuum above less that below, and so is positive where the dipole points up. An electron's vacuum level is that much higher below than above. The polarisation is the dipole per area, which is ε₀ times the step. The moved electrons are those that cross the middle of a gap as the layers are put together.", "known_errors": ["Against measurements, r²SCAN+rVV10's mean absolute error, as a share of their mean, is 16% for the steps of BN's and four dichalcogenides' parallel stacks of 2 to 6 layers (chiefly Wang et al., arXiv:2108.07659, and Cao et al., arXiv:2407.20303; 14 values, mostly too low; 18% in changes between like cases, with 13 of 16 the right way; mark met); 0.3% for hexagonal layers' lattice constants, against their bulk crystals' (11 values, mostly too high; 2.2% in changes between like cases, with 53 of 53 the right way; mark met); 1.6% for the distances between layers' middles, against their bulk crystals' (13 values, mostly too high; 3.4% in changes between like cases, with 67 of 67 the right way; mark met). The marks are our own, and were set beforehand.", "r²SCAN+rVV10's steps are 10% off measured ones in bilayers and 20% in thicker stacks, for BN and dichalcogenides. It puts MoS₂'s above those of WS₂, MoSe₂ and WSe₂, where the one study of all four puts it lowest.", "The LDA has no long-range dispersion. Its binding energies in an early sample of bilayers differ from r²SCAN+rVV10's by 34% (144 cases, mostly below, and 50% at worst).", "Band edges and gaps weren't checked against measurements. These methods' gaps, HSE06's included, are usually under a free layer's quasiparticle gap."], "layers": [{"layer": "GaS", "structure": "of GaSe's type", "r²SCAN+rVV10": {"own_lattice_constant_A": 3.576, "strain_percent": 0.0, "size_of_its_own_step_V": 0.0}}], "each_layer_against_the_one_below": ["antiparallel", "parallel", "antiparallel"], "lattice_constant_A": {"r²SCAN+rVV10": 3.576, "rev-vdW-DF2": 3.6, "optB86b-vdW": 3.592, "LDA": 3.532}, "binding_energy_meV_per_A2": {"r²SCAN+rVV10": 15.6, "LDA": 8.46}, "spacings_from_the_bottom_A": {"r²SCAN+rVV10": [3.209, 3.182, 3.21], "rev-vdW-DF2": [3.157, 3.119, 3.157], "optB86b-vdW": [3.157, 3.118, 3.157], "LDA": [3.058, 3.017, 3.059]}, "potential's_step_mV": {"r²SCAN+rVV10": -10.2, "rev-vdW-DF2": -16.6, "optB86b-vdW": -16.0, "LDA": -23.0, "HSE06-D3(BJ)": -6.9}, "methods_agree_on_its_sign": "yes", "polarisation_pC_per_m": {"r²SCAN+rVV10": -0.09, "rev-vdW-DF2": -0.147, "optB86b-vdW": -0.142, "LDA": -0.204, "HSE06-D3(BJ)": -0.061}, "rise_of_the_mean_potential_at_the_atoms_from_each_layer_to_the_next_mV": {"r²SCAN+rVV10": [6.2, -10.8, -5.8], "rev-vdW-DF2": [7.5, -16.6, -7.6], "rev-vdW-DF2 with spin–orbit coupling": [7.5, -16.6, -7.6], "optB86b-vdW": [7.1, -15.8, -7.3], "LDA": [6.0, -23.8, -5.3], "HSE06": [6.9, -7.1, -6.8]}, "electrons_moved_up_across_each_gap_1e12_per_cm2": {"r²SCAN+rVV10": [-0.03, 0.52, 0.02]}, "gap_eV": {"r²SCAN+rVV10": 2.079, "rev-vdW-DF2": 1.756, "rev-vdW-DF2 with spin–orbit coupling": 1.754, "optB86b-vdW": 1.802, "LDA": 1.616, "HSE06": 2.548}, "valence_and_conduction_edges_against_the_vacuum_above_eV": {"r²SCAN+rVV10": [-5.979, -3.901], "rev-vdW-DF2": [-5.935, -4.179], "rev-vdW-DF2 with spin–orbit coupling": [-5.933, -4.179], "optB86b-vdW": [-5.91, -4.108], "LDA": [-5.832, -4.217], "HSE06": [-6.282, -3.734]}, "their_places": {"r²SCAN+rVV10": ["0.07 of the way from Γ to K, with 13%, 36%, 38% and 13% on the layers from the bottom", "M, with 14%, 37%, 35% and 15% on the layers from the bottom"], "rev-vdW-DF2 with spin–orbit coupling": ["0.10 of the way from Γ to K, with 13%, 36%, 38% and 14% on the layers from the bottom", "Γ, with 20%, 32%, 30% and 18% on the layers from the bottom"], "HSE06": ["Γ, with 13%, 37%, 37% and 13% on the layers from the bottom", "M, with 14%, 35%, 35% and 16% on the layers from the bottom"]}, "r²SCAN+rVV10_structure": {"cell_A": [[3.0972, -1.7882, 0.0], [3.0972, 1.7882, 0.0], [0.0, 0.0, 42.0]], "fractional_positions": {"S": "0.0000 0.0000 0.1672; 0.0000 0.0000 0.2765; 0.3333 0.3333 0.3529; 0.3333 0.3333 0.4621; 0.0000 0.0000 0.5379; 0.0000 0.0000 0.6471; 0.6667 0.6667 0.7235; 0.6667 0.6667 0.8328", "Ga": "0.3333 0.3333 0.1928; 0.3333 0.3333 0.2508; 0.0000 0.0000 0.3785; 0.0000 0.0000 0.4365; 0.6667 0.6667 0.5635; 0.6667 0.6667 0.6215; 0.0000 0.0000 0.7492; 0.0000 0.0000 0.8072"}}, "run_times": ["r²SCAN+rVV10 relaxation in VASP, 2 runs (4 atoms): 421 to 464 s each on 8 vCPUs (AMD EPYC).", "r²SCAN+rVV10 relaxation in VASP (16 atoms): 1,122 s on 32 vCPUs (Intel Xeon).", "r²SCAN+rVV10 relaxation in VASP (4 atoms): 190 s on 16 vCPUs (Intel Xeon).", "r²SCAN+rVV10 single point and bands in VASP (16 atoms): 691 s on 32 vCPUs (AMD EPYC).", "rev-vdW-DF2 relaxation in VASP, 2 runs (4 atoms): 139 to 238 s each on 8 vCPUs (Intel Xeon).", "rev-vdW-DF2 relaxation in VASP, 2 runs (16 atoms): 381 to 1,933 s each on 16 vCPUs (AMD EPYC).", "rev-vdW-DF2 single point and bands in VASP (16 atoms): 372 s on 32 vCPUs (AMD EPYC).", "rev-vdW-DF2 single point and bands with spin–orbit coupling in VASP (16 atoms): 3,089 s on 32 vCPUs (AMD EPYC).", "optB86b-vdW relaxation in VASP, 2 runs (4 atoms): 146 to 241 s each on 8 vCPUs (AMD EPYC, Intel Xeon).", "optB86b-vdW relaxation in VASP (16 atoms): 946 s on 16 vCPUs (AMD EPYC).", "optB86b-vdW single point and bands in VASP (16 atoms): 698 s on 32 vCPUs (AMD EPYC).", "LDA relaxation in VASP, 2 runs (4 atoms): 76 to 93 s each on 8 vCPUs (Intel Xeon).", "LDA relaxation in VASP (16 atoms): 950 s on 16 vCPUs (Intel Xeon).", "LDA single point and bands in VASP (16 atoms): 404 s on 32 vCPUs (Intel Xeon).", "r²SCAN+rVV10 single points with spin in VASP (16 atoms): 1,924 s on 32 vCPUs (Intel Xeon).", "r²SCAN+rVV10 single points of the layers, together and alone, in VASP (16 atoms): 960 s on 32 vCPUs (AMD EPYC).", "HSE06-D3(BJ) single point in VASP (16 atoms): 2,645 s on 32 vCPUs (AMD EPYC)."]}